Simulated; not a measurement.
{"formula": "AgInSeS", "space_group": "Cc", "property": "point defect", "of": {"defect": "interstitial H"}, "method": {"name": "r²SCAN+rVV10 supercell at one k-point, searched from several starting structures in PBEsol, corrected for its size, and set against HSE06's band edges", "program": "VASP 6.6.1, with our DFT code for the band edges and the permittivity, and pydefect 0.10.1 for the correction", "known_error": "Hydrogen's levels were 0.07 eV from measured ones on average in eight semiconductors; formation energies were 0.5 eV off for Schottky and Frenkel pairs, nearly all in halides, and a like calculation of neutral oxygen vacancies was 0.8 eV off."}, "notes": ["Charges from +1 to −1 were calculated, in a supercell of 48 atoms whose images lie 11.1 Å apart. There, at one mean-value k-point, away from Γ, VASP relaxed twelve defect structures with PBEsol, and then, with r²SCAN+rVV10, the best at each charge that the defect held. A relaxation stops, often at its first step in the second functional, once it is predicted to gain under 4 meV more in the first or 8 meV in the second, and that gain is counted. One that runs out of steps may have up to 50 meV left. The size correction (after Kumagai and Oba) uses a static permittivity of 10.2 to 11.0 by axis.", "H₂ is taken as no richer than at 1000 K and 1 bar, and all else is at 0 K. Steam and hydrogen's other gaseous compounds are counted only as solids at 0 K, so in a crystal that hydrogen reduces easily the true formation energy is higher.", "Only its likeliest places were calculated, so a lower one may have been missed. Only the nearest neighbours are listed, so longer bonds may be left out.", "The remaining notes are on the crystal's structure and ground state.", "r²SCAN+rVV10 puts Cu's and Ag's filled d levels too high, so such a compound's gap is typically 0.6 to 1.1 eV too narrow, and can close."], "structure": {"cell": {"a": 8.453, "b": 8.481, "c": 7.111, "beta": 126.01}, "sites": [["Ag", "4a", 0, 0.1519, 0], ["In", "4a", 0.0113, 0.3753, 0.504], ["Se", "4a", 0.1328, 0.1187, 0.746], ["S", "4a", 0.1329, 0.3884, 0.2602]], "relaxed_in": "r²SCAN+rVV10", "starting_structure": "a calculated one from the Open Quantum Materials Database"}, "values": {"host_band_gap_eV": 1.22, "stable_charges": [1, 0], "transition_levels": [{"charges": "+1/0", "above_valence_band_eV": 1.21, "below_conduction_band_eV": 0.01, "kind": "shallow donor"}], "formation_energy_with_fermi_level_at_valence_band_top_eV": {"+1": 0.52, "0": 1.72, "-1": 3.16}, "formation_energy_with_fermi_level_in_mid_gap_eV": 1.13, "growth_for_these_energies": {"favours_the_defect": "most", "chemical_potentials_from_elements_at_0_K_eV": {"H": -0.71}, "in_equilibrium_with": ["H₂ gas at 1000 K and 1 bar"]}}, "ground_state": {"method": "r²SCAN+rVV10", "program": "our DFT code", "energy_above_hull_meV_per_atom": 5, "magnetic_order": "none"}, "notes_on_the_results": {"notes": ["Aligned by the mean electrostatic potential, HSE06's valence-band top lies 0.39 eV below r²SCAN+rVV10's, and its conduction-band bottom 0.23 eV above r²SCAN+rVV10's, whose gap is 0.60 eV with the supercell's settings. Unless it is said below, a deep level stays put while those edges move, so its depth changes by that edge's shift.", "The level (+1/0) is shallow: no deeper state of its electron was found by a search that began in PBEsol, and a hydrogen-like model with a calculated band mass of 0.12 free-electron masses binds it by roughly 0.015 eV. No negative state was found to be stable in the gap (though the crossing (+1/−1) lies only 0.10 eV inside the conduction band).", "At a charge of +1, it has 1 S at 1.39 Å, and one Ag atom has moved 0.8 Å away from it.", "At a charge of −1 it or the atoms near it can rearrange, but the best such structure that was found misses being stable by 0.22 eV where it comes nearest: it has 2 In at 1.99 to 2.03 Å and 1 Ag at 2.23 Å."]}, "run_times": {"this_property": ["Our DFT code, r²SCAN single point, 2 runs (8 atoms): 11 s (48 k-points) and 23 s (200 k-points) on 4 vCPUs (AMD EPYC).", "Our DFT code, r²SCAN single point with band energies (8 atoms, 120 k-points, bands at 172 k-points): 20 s on 16 vCPUs (AMD EPYC).", "Our DFT code, r²SCAN single point with band energies, 2 runs (8 atoms): 12 s (100 k-points, bands at 4 k-points) and 19 s (120 k-points, bands at 5 k-points) on 4 vCPUs (AMD EPYC).", "Our DFT code, HSE06 single point with band energies (8 atoms, 75 k-points, bands at 1 k-point): 78 s on 16 vCPUs (AMD EPYC).", "Our DFT code, r²SCAN DFPT Γ-point phonons, permittivity and Born charges with their ground state (8 atoms, 200 k-points, further k-points of its own for the field's response): 2.6 min on 16 vCPUs (AMD EPYC).", "pydefect, finite-size charge corrections, 13 runs: 2 to 3 s each on 4 vCPUs, summing to 33 s.", "Its runs, timed or not, include those on the perfect crystal, and any on an element, but not those behind its hull of competing phases."]}}